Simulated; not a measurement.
{"formula": "BaCa(O2)2", "space_group": "P-1", "property": "band gap", "method": {"name": "HSE06, without phonons or spin–orbit coupling, but for the values that name the coupling", "program": "dft"}, "notes": ["Coordinates of k are in the reciprocal axes of the conventional cell."], "structure": {"cell": {"a": 3.963, "b": 4.114, "c": 5.643, "alpha": 88.51, "beta": 87.45, "gamma": 80.05}, "sites": [["Ba", "1a", 0, 0, 0], ["Ca", "1h", 0.5, 0.5, 0.5], ["O", "2i", 0.0641, 0.1594, 0.4968], ["O", "2i", 0.4251, 0.4318, 0.8997]], "relaxed_in": "r²SCAN", "starting_structure": "a calculated one from the Open Quantum Materials Database"}, "values": {"band_gap_eV": 4.64, "gap_type": "direct", "valence_top_at": "zone-boundary point k = (0, 0.5, 0.5)", "conduction_bottom_at": "zone-boundary point k = (0, 0.5, 0.5)", "least_direct_gap_eV": 4.64, "band_gap_with_spin_orbit_eV": 4.64}, "ground_state": {"method": "r²SCAN", "program": "dft", "energy_above_hull_meV_per_atom": 72, "band_gap_eV": 3.11, "magnetic_order": "none"}, "notes_on_the_results": {"notes": ["Spin–orbit coupling doesn't change the gap in r²SCAN on this structure, and so is taken not to change HSE06's."], "on_the_method": {"known_error": "In our tests on crystals other than halides to which it gave 4 to 6 eV, HSE06 missed 14 measured band gaps by 0.4 eV on average, nearly always too narrow, and 28 edges of absorption by as much, either way."}}, "run_times": {"this_property": ["HSE06 single point with band energies (6 atoms, 60 k-points, bands at 8 k-points): 6 s on 16 vCPUs (AMD EPYC).", "r²SCAN+SOC single point with band energies (6 atoms, 100 k-points, with a search for the band edges over many further k-points): 8 s on 16 vCPUs (AMD EPYC).", "Together these used 3.7 vCPU-minutes.", "Of these, the runs added for a study of the band edges with spin–orbit coupling (methods run: r²SCAN+SOC) used 2.1 vCPU-minutes.", "A calculation may also rest on runs that weren't added for it."]}}